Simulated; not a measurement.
{"formula": "Fe3Co", "space_group": "I4/mmm", "property": "surface energy and work function", "of": {"face": "(0 0 1)", "terminations": ["2 Fe, with FeCo at 1.42 Å beneath it as cut", "FeCo, with 2 Fe at 1.42 Å beneath it as cut"]}, "method": {"name": "r²SCAN on a slab", "program": "dft", "known_error": "In our r²SCAN tests on four faces of Fe and Ni, work functions were 0.25 to 1.0 eV too low, and Fe's mean surface energy matched measurement; other magnets' are untested."}, "notes": ["The slab was started in the crystal's magnetic order, and no other was tried at the face.", "The surface stress is rough: in our test on one face of a metal, it went from 0.8 to 1.9 N/m with the mesh and the thickness.", "The moments are sizes, for each element's outermost atoms, however deep those lie. Each is within a sphere whose radius is about 0.4 of its atom's shortest bond, so a change in that bond at the face changes the value by that alone.", "The cut breaks 37.2 Fe–Co (2.45 to 2.84 Å) and 37.2 Fe–Fe (2.47 to 2.84 Å) bonds per nm², for the two new faces together.", "The slab's two sides differ, so its energy and stress are their means, and any pair of numbers is in the order of the terminations.", "The slab is bare and stoichiometric. A learned potential (PET-OMat) chose its cut and starting positions, from which r²SCAN relaxed it, with its middle held. A reconstruction may have been missed, and no other thickness was tried.", "The remaining notes are on the crystal's structure and ground state.", "r²SCAN puts the magnetic metals Cr, Fe and Co too low in energy beside many of their compounds, so one that has been made can seem unstable, most of all where that element is among its competing phases.", "r²SCAN can give a metal moments that are too large, or that the real one lacks, and can choose the wrong order."], "caution": "The crystal's structure or ground state is in some doubt; see the notes after the results.", "values": {"mean_surface_energy_J_per_m2": 2.74, "work_function_eV": [3.72, 3.71], "mean_tensile_surface_stress_averaged_over_directions_N_per_m": 2.4, "outer_atoms_move_out_from_slab_middle_A": [{"Fe": -0.04}, {"Fe": 0.12, "Co": -0.12}], "moment_within_spheres_of_topmost_atoms_μB": [{"Fe": 3.19, "Co": 1.95}, {"Fe": 3.27, "Co": 2.01}], "their_moment_within_spheres_in_the_crystal_μB": [{"Fe": 2.88, "Co": 1.95}, {"Fe": 2.65, "Co": 1.95}]}, "structure": {"cell": {"a": 4.018, "c": 11.35}, "sites": [["Fe", "4c", 0, 0.5, 0], ["Fe", "4d", 0, 0.5, 0.25], ["Fe", "4e", 0, 0, 0.1237], ["Co", "4e", 0, 0, 0.3742]], "relaxed_in": "r²SCAN", "starting_structure": "a calculated one from the Alexandria database", "slab": {"atoms": 16, "thickness_A": 11.3, "surface_cell": {"a": 4.02, "b": 4.02, "gamma": 90.0}}}, "ground_state": {"method": "r²SCAN", "program": "dft", "energy_above_hull_meV_per_atom": 11, "magnetic_order": "ferromagnetic"}, "notes_on_the_results": {"notes": ["The remaining notes are on the crystal's structure and ground state.", "Another structure of this formula, one from the Materials Project in space group P4/mmm, lies 6 meV per atom below the crystal."]}, "run_times": {"this_property": ["The learned potential PET-OMat, first guess at the structure, which DFT may not use (8 atoms): 9 s on 4 vCPUs (AMD EPYC).", "The learned potential PET-OMat, screening and relaxations of candidate slabs, 3 runs (at most 96 atoms): from 34 s (1 face) to 2.3 min (14 faces) on 16 vCPUs (AMD EPYC), summing to 3.8 min.", "r²SCAN relaxation in a fixed cell, 5 runs (spin-polarised, cell with vacuum): from 83 s (16 atoms, 81 k-points, 5 steps) to 4.4 min (48 atoms, 36 k-points, 5 steps) on 16 vCPUs, summing to 14 min.", "r²SCAN single point, 9 runs (spin-polarised): from 58 s (8 atoms, 2,352 k-points) to 5.0 min (48 atoms, 70 k-points, cell with vacuum) on 16 vCPUs (Intel Xeon), summing to 22 min.", "Together these used 11 vCPU-hours.", "These runs were for 5 cuts of its faces together."]}}